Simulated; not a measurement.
{"formula": "Na2OsO5(O2)", "space_group": "P2_1", "property": "refractive index and optical absorption", "method": {"name": "r²SCAN by independent particles, moved to HSE06's gap, without excitons, local fields, phonons or spin–orbit coupling", "program": "dft", "known_error": "We have no test on magnets, and in our tests on 54 other crystals with direct gaps over 1.2 eV, it missed the refractive index measured below the gap by 3% on average."}, "notes": ["In a magnet one shift for all transitions is crude, and those within an ion's own shell, which colour many such crystals, are missing. If p, d or f levels of Os form a band edge, spin–orbit coupling mixes them, which can brighten a weak or forbidden transition, though not one that parity forbids.", "Local fields, which are strong in an O–O pair, would lower the index most along its bond, and can halve the birefringence.", "The onsets share the error of HSE06's gap. We have no test on such magnets, and in our tests on 44 magnetic insulators of 3d metals HSE06 missed the measured gap by 0.7 eV on average.", "Coordinates of k are in the reciprocal axes of the conventional cell.", "The remaining notes are on the crystal's structure and ground state.", "Where the moments lie on non-metals, the gap in r²SCAN can be far narrower than a hybrid functional's.", "r²SCAN can choose the wrong magnetic order, or give one to a crystal that really has none."], "caution": "The crystal's structure or ground state is in some doubt; see the notes after the results.", "values": {"refractive_index_at_long_wavelengths": 1.84, "electronic_permittivity": 3.39, "refractive_index_at_589_nm": 1.93, "refractive_index_at_589_nm_by_polarisation": {"perpendicular to the bc plane": 1.77, "along b": 1.87, "along c": 2.14}, "birefringence_at_long_wavelengths": 0.297, "birefringence_at_589_nm": 0.367, "abbe_number": 11, "onset_of_direct_absorption_at_1_per_μm_eV": 3.11, "onset_above_band_gap_eV": 0.13, "onset_of_direct_absorption_at_10_per_μm_eV": 3.77, "direct_absorption_at_589_nm_per_μm": 0, "efficiency_of_an_ideal_solar_cell_0.5_μm_thick_by_direct_absorption_percent": 2.9}, "structure": {"cell": {"a": 6.102, "b": 8.458, "c": 6.391, "beta": 88.32}, "sites": [["Na", "2a", 0.055, 0, 0.328], ["Na", "2a", 0.2443, 0.3673, 0.188], ["Os", "2a", 0.2507, 0.1485, 0.7558], ["O", "2a", 0.0602, 0.9981, 0.6913], ["O", "2a", 0.198, 0.1036, 0.0269], ["O", "2a", 0.2093, 0.3512, 0.8259], ["O", "2a", 0.2398, 0.212, 0.4873], ["O", "2a", 0.283, 0.6842, 0.6672], ["O", "2a", 0.358, 0.7241, 0.8314], ["O", "2a", 0.4788, 0.586, 0.2538]], "relaxed_in": "r²SCAN", "starting_structure": "a calculated one from the Alexandria database"}, "ground_state": {"method": "r²SCAN", "program": "dft", "energy_above_hull_meV_per_atom": 33, "magnetic_order": "ferromagnetic", "kind_of_order_is_decided_in_this_method": false}, "notes_on_the_results": {"notes": ["Every transition is moved up by 1.22 eV, which makes the least direct gap 3.10 eV, as in HSE06. The band gap in HSE06 is 2.98 eV, and without phonons nothing is absorbed between the two.", "The transition across r²SCAN's least direct gap, at the zone-boundary point k = (0.5, 0, 0.5), is weak: its Kane energy 2|p|²/m is 0.01 eV, as a mean over polarisations. Several states lie at each end, and the Kane energy is summed over those at one end. The first transition at that point whose mean Kane energy is 1 eV or more lies 1.37 eV higher.", "The polarisations' onsets lie close together: their spread, from where one reaches 1 per μm to where all do, is 0.06 eV.", "Up to 10 eV, the mean ε₂, smoothed by 0.1 eV, has 8 peaks, of which the lowest in energy and the most prominent are 0.49 at 3.4 eV, 6.9 at 4.5 eV, 3.1 at 6.1 eV and 4.9 at 7.3 eV.", "Sunlight (AM1.5G) offers 2.0 mA/cm² above the band gap of 2.98 eV, of which a film 500 nm thick on a mirror, with no reflection at its front, absorbs 1.2 by direct transitions. With only the radiative loss of a perfect absorber with that gap, a film's efficiency would be 2.9%.", "The remaining notes are on the crystal's structure and ground state.", "Learned potentials relaxed some other structures of this formula and put them higher, and DFT didn't calculate them, so one may still be lower.", "The magnetic order is undecided, since the lowest states are too close to rank with confidence.", "The gap depends on the order: in r²SCAN and on the same k-points, another state, with opposed spins and no net moment, has a gap that is 0.05 eV wider."]}, "run_times": {"this_property": ["HSE06 single point with band energies (20 atoms, 24 k-points, bands at 4 k-points, spin-polarised): 67 s on 16 vCPUs (Intel Xeon).", "r²SCAN single point with independent-particle optics (20 atoms, 108 k-points, 156 bands, k·p interpolation between the k-points, spin-polarised): 2.5 min on 16 vCPUs (Intel Xeon).", "r²SCAN single point with independent-particle optics (20 atoms, 108 k-points, 1 k-point for the optics, 41 empty bands, spin-polarised): 87 s on 16 vCPUs (Intel Xeon).", "Together these used 82 vCPU-minutes."]}}